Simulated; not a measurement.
{"formula": "NiCrTe4", "space_group": "P2/m", "property": "Bader charges", "method": {"name": "r²SCAN+rVV10, with Bader's analysis of the density", "program": "our DFT code", "known_error": "In our tests on over 100 crystals, our DFT code's and VASP's mean charges of an element differed by 0.01 e in the median, and by about 0.3 e at most, in perchlorates, where our DFT code's match a calculation with all the electrons."}, "notes": ["Sites are numbered by element in the order of the structure's list, and are given only where an element's atoms differ by 0.05 e or more.", "A Bader charge is not an oxidation state: in a salt it's usually smaller, and in an alloy it also counts how the atoms share the space.", "Our own script averages the atoms' charges, and gives any maximum of the density on a bond between two like atoms of a non-metal or metalloid to those atoms.", "Electrons between the atoms, as in an electride, count as an atom's unless the density has a maximum there.", "The values leave out spin–orbit coupling.", "The remaining notes are on the crystal's structure and ground state.", "r²SCAN+rVV10 can give a metal moments that are too large, or that the real one lacks, and can choose the wrong order."], "structure": {"cell": {"a": 5.65, "b": 3.903, "c": 6.679, "beta": 90.47}, "sites": [["Ni", "1a", 0, 0, 0], ["Cr", "1f", 0, 0.5, 0.5], ["Te", "2m", 0.2632, 0, 0.3333], ["Te", "2n", 0.2315, 0.5, 0.8508]], "relaxed_in": "r²SCAN+rVV10", "starting_structure": "a calculated one from the Alexandria database"}, "values": {"mean_charges_e": {"Ni": 0.1, "Cr": 0.93, "Te": -0.26}, "charges_of_unlike_sites_e": {"Te1": -0.37, "Te2": -0.15}, "mean_basin_volumes_Å3": {"Ni": 12.7, "Cr": 11.9, "Te": 30.7}}, "ground_state": {"method": "r²SCAN+rVV10", "program": "our DFT code", "energy_above_hull_meV_per_atom": 23, "magnetic_order": "antiferromagnetic"}, "run_times": {"this_property": ["Our DFT code, r²SCAN+rVV10 single point with Bader charges (12 atoms, 294 k-points, spin-polarised): 37 s on 16 vCPUs (AMD EPYC)."]}}